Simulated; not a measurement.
{"formula": "K3CeNp2Te6", "space_group": "C2/m", "property": "refractive index and optical absorption", "method": {"name": "r²SCAN+rVV10 by independent particles, moved to HSE06's gap, without excitons, local fields, phonons or spin–orbit coupling", "program": "dft", "known_error": "We have no test on magnets, and in our tests on 54 other crystals with direct gaps over 1.2 eV, it missed the refractive index measured below the gap by 3% on average."}, "notes": ["Spin–orbit coupling, which is left out, splits a partly filled f shell, and may change the gap and this spectrum markedly.", "The onsets share the error of HSE06's gap. We have no test on such magnets, and in our tests on four magnetic dioxides of actinides HSE06 missed the measured gap by 0.3 eV on average.", "The remaining notes are on the crystal's structure and ground state.", "r²SCAN leaves the 4f electron of trivalent Ce at the Fermi level, which can make an insulator a metal. A partly filled 4f shell has several states in r²SCAN, and a calculation can end in one that is up to 0.1 eV per atom above the lowest.", "A partly filled 5f shell has several states in r²SCAN, and a calculation can end in one that is up to 0.1 eV per atom above the lowest, with another gap and another ranking of the magnetic orders.", "The ground state's moments on neptunium are the spins alone, without the orbital moments that spin–orbit coupling brings. The real moments on neptunium, and their order, may be quite different, or they may vanish.", "With spin–orbit coupling a gap in r²SCAN+rVV10 is usually too narrow, so it needn't be nearer the real one than the gap without.", "r²SCAN+rVV10 can choose the wrong magnetic order, or give one to a crystal that really has none."], "caution": "Some of these results are doubtful; see the notes after them.", "structure": {"cell": {"a": 7.985, "b": 13.794, "c": 8.504, "beta": 108.04}, "sites": [["K", "2a", 0, 0, 0], ["K", "4g", 0, 0.3344, 0], ["Ce", "2d", 0, 0.5, 0.5], ["Np", "4h", 0, 0.1671, 0.5], ["Te", "4i", 0.2373, 0, 0.717], ["Te", "8j", 0.241, 0.3316, 0.7176]], "relaxed_in": "r²SCAN+rVV10", "starting_structure": "a calculated one from the Alexandria database"}, "values": {"refractive_index_at_long_wavelengths": 2.43, "electronic_permittivity": 5.9, "refractive_index_at_589_nm": 2.77, "refractive_index_at_589_nm_by_polarisation": {"perpendicular to the ab plane": 2.43, "along b": 2.76, "along a": 3.08}, "birefringence_at_long_wavelengths": 0.289, "birefringence_at_589_nm": 0.642, "abbe_number": null, "onset_of_direct_absorption_at_1_per_μm_eV": 2.01, "onset_above_band_gap_eV": 0.56, "onset_of_direct_absorption_at_10_per_μm_eV": 2.34, "direct_absorption_at_589_nm_per_μm": 1.9, "efficiency_of_an_ideal_solar_cell_0.5_μm_thick_by_direct_absorption_percent": 14.6}, "ground_state": {"method": "r²SCAN+rVV10", "program": "dft", "energy_above_hull_meV_per_atom": 0, "magnetic_order": "ferromagnetic"}, "notes_on_the_results": {"notes": ["Every transition is moved up by 1.08 eV, which makes the least direct gap 1.99 eV, as in HSE06. The band gap in HSE06 is 1.46 eV, and without phonons nothing is absorbed between the two.", "The transition across r²SCAN+rVV10's least direct gap, at Γ, is forbidden or nearly so: its Kane energy 2|p|²/m is under 0.01 eV. The first transition at that point whose mean Kane energy is 1 eV or more lies 1.03 eV higher.", "Some polarisation reaches 1 per μm at 2.00 eV, and at 2.30 eV all of them do, a spread of 0.30 eV. The first polarisation lies nearly perpendicular to the bc plane and the last perpendicular to the ab plane, 77° apart.", "Up to 9 eV, the mean ε₂, smoothed by 0.1 eV, has peaks of 2.9 at 2.7 eV, 6.6 at 4.1 eV and 8.3 at 6.8 eV.", "Light of 589 nm lies above the direct gap, so the index there is the real part of a complex one, which we haven't tested and which can change fast with the wavelength. The mean index rises by 0.1604 from 656 to 486 nm, for an Abbe number of 11.1, which doesn't count, since the crystal absorbs at or near those wavelengths.", "Sunlight (AM1.5G) offers 30.6 mA/cm² above the band gap of 1.46 eV, of which a film 500 nm thick on a mirror, with no reflection at its front, absorbs 14.0 by direct transitions. With only the radiative loss of a perfect absorber with that gap, a film's efficiency would be 14.6%. With so indirect a gap a real film also absorbs with a phonon's help, as silicon does, and could be far more efficient. That is as uncertain as the absorption near the edge.", "The shift exceeds the gap that it corrects, so the strength of the absorption near the edge is uncertain. Where that absorption is strong, the index is uncertain too, even at long wavelengths. In a magnet one shift for all transitions is crude, and those within an ion's own shell, which colour many such crystals, are missing. With Np, spin–orbit coupling could lower the edge by anything from almost nothing to about 1.2 eV, and no value from this spectrum is corrected for that. If p, d or f levels of Np and Te form a band edge, spin–orbit coupling mixes them, which can brighten a weak or forbidden transition, though not one that parity forbids, and can shrink the spread between polarisations. r²SCAN+rVV10 misplaces the f levels of Ce and Np, so the transitions from or to them are unreliable.", "The remaining notes are on the crystal's structure and ground state.", "Beside the open 4f shell of trivalent Ce, the gap in r²SCAN+rVV10 usually opens at the 4f levels, and one of this size was typically a third of HSE06's in our tests."]}, "run_times": {"this_property": ["HSE06 single point with band energies, with its SCF unconverged, 2 runs (12 atoms, 3×3×3 k-mesh, bands at 10 k-points, spin-polarised): 2.0 to 4.1 min each on 16 vCPUs (Intel Xeon).", "PBEsol+U single point, 2 runs (12 atoms, 8 k-points, spin-polarised): 37 s to 6.2 min each on 4 vCPUs (Intel Xeon).", "PBEsol+U search for the lowest filling of the orbitals (12 atoms, 8 k-points, spin-polarised, light settings): 13 min on 4 vCPUs (Intel Xeon).", "HSE06 single point with band energies (12 atoms, 3×3×3 k-mesh, bands at 10 k-points, spin-polarised): 12 min on 32 vCPUs (Intel Xeon).", "r²SCAN+rVV10 single point with independent-particle optics, 2 runs (12 atoms, 100 k-points, spin-polarised): 8.9 min (1 k-point for the optics, 57 empty bands) and 52 min (112 empty bands, k·p interpolation between the k-points) on 16 vCPUs (Intel Xeon).", "Together these used 26 vCPU-hours."]}}